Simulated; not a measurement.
{"formula": "Cs2RbSeF", "space_group": "P4/mmm", "property": "spin–orbit splittings at the band edges", "method": {"name": "r²SCAN with spin–orbit coupling", "program": "dft", "known_error": "In our tests on 11 semiconductors with no atom heavier than tellurium, r²SCAN's split-off energies were typically 5% under the measured ones (in Carrier and Wei, arXiv:cond-mat/0403409), while its gaps are usually too narrow, and its spin splittings have had only one test against measurement (Sakano et al., arXiv:1205.3005)."}, "notes": ["The bands, and so the gap, were made self-consistent with spin–orbit coupling, with no atom moved.", "The crystal has an inversion, which with time reversal keeps every level twofold, so no band's spins are split.", "The remaining notes are on the crystal's structure and ground state.", "The gap in r²SCAN+rVV10 is typically 20 to 30% too narrow, by our tests."], "structure": {"cell": {"a": 5.62, "c": 5.409}, "sites": [["Cs", "2e", 0, 0.5, 0.5], ["Rb", "1a", 0, 0, 0], ["Se", "1c", 0.5, 0.5, 0], ["F", "1b", 0, 0, 0.5]], "relaxed_in": "r²SCAN+rVV10", "starting_structure": "a calculated one from the Alexandria database"}, "values": {"r²SCAN_gap_without_the_coupling_eV": 2.41, "r²SCAN_gap_with_the_coupling_eV": 2.34, "valence_top_at": "Γ", "conduction_bottom_at": "Γ", "valence_split_off_energy_eV": 0.31, "valence_spin_splitting_meV": 0, "valence_spin_splitting_coefficient_α_eV_Å": 0, "conduction_spin_splitting_meV": 0, "conduction_spin_splitting_coefficient_α_eV_Å": 0}, "ground_state": {"method": "r²SCAN+rVV10", "program": "dft", "energy_above_hull_meV_per_atom": 27, "magnetic_order": "none"}, "notes_on_the_results": {"notes": ["Without the coupling, the valence edge at Γ has three levels within 142 meV. With it, the second pair of levels there lies 127 meV lower than the first, and the third 394 meV lower. That fits one threefold level which the crystal field has split, with a split-off energy of 313 meV, though the levels' orbitals weren't examined.", "Without the coupling, the conduction edge isn't a threefold level that lies clear of the other bands, so it gets no split-off energy."]}, "run_times": {"this_property": ["r²SCAN single point, 2 runs (5 atoms): 6 s (48 k-points) and 9 s (250 k-points) on 4 vCPUs (Intel Xeon).", "r²SCAN single point with band energies, 2 runs (5 atoms, 48 k-points): 8 s (bands at 3 k-points) and 10 s (bands at 42 k-points) on 4 vCPUs (Intel Xeon).", "r²SCAN+SOC single point with band energies (5 atoms, 48 k-points, with a search for the band edges over many further k-points): 5 s on 16 vCPUs (Intel Xeon).", "Together these used 3.5 vCPU-minutes."]}}